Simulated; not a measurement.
{"formula": "LiGaS2", "space_group": "Pna2_1", "property": "relaxed structure and ground state", "method": {"name": "r²SCAN+D4", "program": "dft", "in_general": "The crystal is relaxed with density functional theory in a plane-wave PAW code, using r²SCAN+D4, with spin. That is r²SCAN, a meta-GGA functional, with the D4 correction for dispersion forces. DFT starts from a learned potential's guess (PET-MAD or PET-OMat) where that lies near the starting structure, and from the starting structure too where the guess goes far. A few collinear magnetic orders are tried wherever a moment survives, and the relaxation keeps the starting symmetry unless such an order lowers it. All this is at 0 K, for perfectly ordered crystals, without zero-point energy, spin–orbit coupling or a Hubbard U. D4 adds an attraction between pairs of atoms, whose strength goes by their elements, their numbers of neighbours and their estimated charges, and a term for triples. For many elements the pairs' strength can change abruptly with the number of neighbours, which put steps of up to 40 meV per atom in the energies of their measured crystals as we scaled the cells. Such steps turned up with Be, Na, Mg, K, Ca, Cr, Mn, Fe, Co, Ni, Rb, Sr, Tc, Ru, Pd, In, Sn, Cs, Ba, Eu, Re, Os, Tl and Pb, though seldom with some of them. Smaller ones, of up to about 7 meV per atom, also turned up with some of the other elements, most often Mo and W."}, "structure": {"cell": {"a": 6.502, "b": 7.826, "c": 6.215}, "sites": [["Li", "4a", 0.0854, 0.1225, 0], ["Ga", "4a", 0.0741, 0.626, 0.0036], ["S", "4a", 0.067, 0.6171, 0.3707], ["S", "4a", 0.0933, 0.1354, 0.3881]], "relaxed_in": "r²SCAN+D4", "starting_structure": "a measured one from the Crystallography Open Database", "before_relaxation": {"space_group": "Pna2_1", "cell": {"a": 6.513, "b": 7.863, "c": 6.218}, "sites": [["Li", "4a", 0.083, 0.123, 0], ["Ga", "4a", 0.0735, 0.626, 0.0068], ["S", "4a", 0.0662, 0.6164, 0.3734], ["S", "4a", 0.0944, 0.1367, 0.392]]}}, "values": {"volume_Å3_per_atom": 19.76, "density_g_per_cm3": 2.96, "formation_energy_eV_per_atom": -1.197, "band_gap_eV": 3.71, "least_direct_gap_eV": 3.71, "magnetic_order": "none"}, "measured": ["Measured at an unlisted temperature: a = 6.513 Å, b = 7.863 Å and c = 6.218 Å (Isaenko et al., Crystal Research and Technology 38, 379, 2003; COD 1531588). The relaxed volume is 0.7% smaller. In the measured cell, the relaxed fractional coordinates put every atom within 0.03 Å of its measured place."], "notes_on_the_results": {"notes": ["Relaxed LiGaS₂: space group Pna2_1, 16 atoms in the primitive cell, 19.76 Å³ per atom, 2.96 g/cm³", "Neighbours: Li has 4 S (2 at 2.40, 1 at 2.41 and 1 at 2.43 Å) [LiS₄ tetrahedron, angles 107 to 114°]. Ga has 4 S (1 at 2.27 and 3 at 2.28 Å) [GaS₄ tetrahedron]. S1 has 2 Ga at 2.27 and 2.28 Å and 2 Li at 2.40 Å. S2 has 2 Ga at 2.28 Å and 2 Li at 2.41 and 2.43 Å. The shortest Li–Ga distance is 3.73 Å, Ga–Ga 3.79 Å and Li–Li 3.81 Å.", "Formation energy: −1.197 eV per atom, from bcc Li (space group Im-3m), α-Ga (space group Cmce) and orthorhombic S₈ (space group Fddd).", "Magnetism: no moments survive from a start with parallel spins.", "Band gap (r²SCAN+D4): 3.71 eV, direct, at Γ."]}, "run_times": {"this_calculation": ["r²SCAN+D4 single point, 2 runs (16 atoms): 11 s (36 k-points, spin-polarised) and 13 s (120 k-points) on 4 vCPUs (AMD EPYC).", "r²SCAN+D4 relaxation (16 atoms, 36 k-points, 5 steps): 11 s on 4 vCPUs (AMD EPYC).", "r²SCAN+D4 single point with band energies (16 atoms, 36 k-points, bands at 55 k-points): 7 s on 16 vCPUs (AMD EPYC).", "r²SCAN+D4 single point with band energies (16 atoms, 36 k-points, bands at 11 k-points): 8 s on 4 vCPUs (AMD EPYC).", "Together these used 4.7 vCPU-minutes."]}}